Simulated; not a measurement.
{"formula": "Ca2NiRh3Sn4", "space_group": "P-4m2", "property": "orbital make-up of the electronic states", "method": {"name": "r²SCAN, with Löwdin's projections of the states", "program": "our DFT code", "known_error": "In our tests on 61 crystals, our DFT code and VASP agreed within 0.05 eV on a centre and 1 point on a share nine times in ten, but another choice of orbitals often changes a share by 10 to 60% of itself, and typically moves a centre by 0.1 eV, or by 0.3 for an early metal's d and 0.7 for a metal's p."}, "notes": ["Our DFT code projects the states on free atoms' orbitals, made orthogonal by Löwdin's method, and our own script averages over energy, so counts and shares are approximate.", "A shell's centre is the mean energy of the middle 80% of its filled states, over all its element's atoms, and its marks are the means around their 10% and 90% points. Its count includes its share of the bonds, so a formally empty shell has one too.", "Energies are from the Fermi level, and states are counted down to −12 eV, or −17 for Sn 5s and Sn 5p. A shell may have gaps between its marks, so its centre is a mean and needn't be a level. Weight in a distant band can pull a mark far out, and the centre too.", "Densities of states are of both spins, and are converged to about 5%, except beside narrow peaks and in dips. Those at the Fermi level are averaged over about 0.1 eV, so beside a steep edge they take in its tail.", "The rest of the states lies in shells that aren't named, such as most elements' outer s, or in no orbital, as between the atoms. Most metals' empty p shells aren't projected on, so their neighbours' counts and shares take in part of that weight.", "The empty d shell of Ca is projected on for the shares, and not for the counts.", "The d shell of Ca is wide enough to take in part of the neighbours' states, so its weight at the Fermi level can be too high.", "These states are calculated without spin–orbit coupling, which would split Sn 5p."], "structure": {"cell": {"a": 4.477, "c": 10.535}, "sites": [["Ca", "2g", 0, 0.5, 0.2399], ["Ni", "1a", 0, 0, 0], ["Rh", "1b", 0.5, 0.5, 0], ["Rh", "2g", 0, 0.5, 0.6334], ["Sn", "1c", 0.5, 0.5, 0.5], ["Sn", "1d", 0, 0, 0.5], ["Sn", "2g", 0, 0.5, 0.8792]], "relaxed_in": "r²SCAN", "starting_structure": "a calculated one from the Alexandria database"}, "values": {"filled_shells": {"Ni 3d": {"electrons_per_atom": 9.0, "centre_eV": -1.68, "lower_mark_eV": -2.8, "upper_mark_eV": -0.9}, "Rh 4d": {"electrons_per_atom": 8.6, "centre_eV": -2.45, "lower_mark_eV": -4.1, "upper_mark_eV": -1.1}, "Sn 5s": {"electrons_per_atom": 1.4, "centre_eV": -7.9, "lower_mark_eV": -9.6, "upper_mark_eV": -3.6}, "Sn 5p": {"electrons_per_atom": 2.9, "centre_eV": -3.15, "lower_mark_eV": -5.6, "upper_mark_eV": -0.6}}, "states_at_the_fermi_level_per_eV_per_atom": 0.68, "mean_states_per_eV_per_atom_in_ranges_from_the_fermi_level": {"−1.5 to 0 eV": 0.72, "−0.3 to 0 eV": 0.66, "0 to 0.3 eV": 0.61, "0 to 1.5 eV": 0.47}, "shares_at_the_fermi_level_percent": {"Rh 4d": 33, "Sn 5p": 30, "Ni 3d": 14, "Ca 3d": 12, "Sn 5s": 4, "the rest": 7}, "states_at_the_fermi_level_per_eV_per_atom_of_its_element": {"Ca 3d": 0.42, "Ni 3d": 0.94, "Rh 4d": 0.75, "Sn 5s": 0.061, "Sn 5p": 0.52}}, "ground_state": {"method": "r²SCAN", "program": "our DFT code", "energy_above_hull_meV_per_atom": 51, "magnetic_order": "none"}, "notes_on_the_results": {"notes": ["Within 1.5 eV of the Fermi level the density of states, per eV and atom and averaged over about 0.1 eV, is highest (1.81) at −1.45 eV. It stays above half of that from −2.38 to −1.27 eV, which reaches beyond those 1.5 eV. Within 1.5 eV of the Fermi level it is lowest (0.35) at the upper end of that range."]}, "run_times": {"this_property": ["Our DFT code, r²SCAN single point with density of states, 2 runs (10 atoms, 256 k-points, 1,575-point k-mesh for the density of states): 45 to 47 s each on 16 vCPUs (AMD EPYC).", "Of these, the runs added for the analysis of the shells (methods run: r²SCAN) used 13 vCPU-minutes.", "Of these, the runs added for the analysis of the Fermi level (methods run: r²SCAN) used 12 vCPU-minutes.", "A calculation may also rest on runs that weren't added for it."]}}